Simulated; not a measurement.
{"formula": "Ti6InAl", "space_group": "P-6m2", "property": "magnetic ground state among collinear orders", "method": {"name": "r²SCAN", "program": "dft", "known_error": "On metals with no moment on V to Ni or in an f shell in our tests, it told rightly whether a magnet has a net moment or is an antiferromagnet in 4 of 7, gave moments to 7 of 18 that have no magnetic order, and made weak magnets' moments several times too large. Its competing phases and elements may have used any of our builds. Put on one zero, their energies agreed within 0.13 meV per atom in nine of ten, but about one magnetic run in fifty ended in another state."}, "notes": ["The moments are spins alone, and a site's is that within a sphere whose radius is about 0.4 of its atom's shortest bond.", "A label such as Ti1 counts that element's sites, in the structure's order.", "The polarisation is averaged over about 0.1 eV, and is negative since it favours the spin of the negative moments."], "caution": "Some of these results are doubtful; see the notes after them.", "values": {"magnetic_order": "ferrimagnetic", "kind_of_order_is_decided_in_this_method": true, "net_moment_μB_per_formula_unit": 0.04, "magnetisation_T": 0.003, "site_moments_μB": {"Ti1": -0.38, "Ti2": 0.39}, "spin_polarisation_at_fermi_level_percent": -1, "list_of_orders": [{"order": "the ground state's order (spins opposed in all of the Ti1–Ti2 pairs at 2.90 Å and none of the Ti1–Ti1 pairs at 2.97 Å)", "energy_meV_per_magnetic_atom": -5.4}, {"order": "spins opposed in all of the Ti1–Ti2 pairs at 2.90 Å and 2/3 of the Ti1–Ti1 pairs at 2.97 Å (0.2 to 0.5 μB on only 2/3 of the Ti)", "energy_meV_per_magnetic_atom": -0.9}, {"order": "no moments", "energy_meV_per_magnetic_atom": 0}]}, "structure": {"cell": {"a": 5.827, "c": 4.731}, "sites": [["Ti", "3j", 0.4971, 0.5029, 0], ["Ti", "3k", 0.8325, 0.1675, 0.5], ["In", "1a", 0, 0, 0], ["Al", "1d", "1/3", "2/3", 0.5]], "relaxed_in": "r²SCAN", "starting_structure": "a calculated one from the Open Quantum Materials Database"}, "ground_state": {"method": "r²SCAN", "program": "dft", "energy_above_hull_meV_per_atom": 16}, "notes_on_the_results": {"notes": ["By their coarse meshes of k-points, the list's energies can be several meV off.", "Its opposed Ti moments are equal, as in an antiferromagnet, and it counts as ferrimagnetic only because no symmetry relates their sites. Spins are parallel out to 2.86 Å, and opposed in all of the Ti1–Ti2 pairs at 2.91 Å and in none of the Ti2–Ti2 pairs at 2.93 Å. Only some starts reach its moments, and DFT often gives such a metal moments that the real one lacks, so this one's may not be real.", "This is the lowest state found from nine collinear starts. The list's distances and energies, per Ti, are from rougher runs with fewer k-points, on the structure relaxed from parallel spins. With the two compared states relaxed and with the full k-points, this state lies 5.3 meV per Ti below the state without moments."]}}